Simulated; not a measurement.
{"formula": "Ca2FeOsO6", "space_group": "P2_1/c", "property": "Mössbauer parameters", "of": {"nucleus": "189Os"}, "method": {"name": "r²SCAN", "program": "dft", "known_error": "These runs use the DFT code's usual PAW data, as the ground state did."}, "notes": ["Those differ slightly, which adds to the error of any difference between the runs, and can by itself fail a check.", "The parameters are for atoms at rest. Velocities are for the γ ray of 36.2 keV. They are calculated without the U, on the structure and in the magnetic order that r²SCAN+U gave. The coupling is eQVzz, for the ground level's tabulated quadrupole moment Q of +860 mb (Stone, IAEA, INDC(NDS)-0833, 2021).", "The hyperfine field rests on the calculated magnetic order, leaves out its orbital and dipolar parts, which can be as large, and isn't given as a value. It has hardly been tested at this nucleus, and may be several times off.", "The isomer shift is against a source of ¹⁸⁹Ir, from the density at the nucleus by a straight line that is fitted to the measured shifts of 5 sites. So few sites, none of them in an alloy, make the known error itself unsure, and three of them are complex ions, which we calculated in salts of our own choice. We haven't compared this nucleus's calculated couplings with measured ones.", "Spin–orbit coupling is left out, which can move the gradients at and beside Os. In our tests it moved some heavy elements' by next to nothing, and Bi's in Bi₂Se₃ by over half.", "The gradients are those of the magnetic state, whose order, uneven filling of the orbitals or slight distortion can give a site a gradient or an asymmetry that the structure's symmetry forbids.", "The gradient at Os depends on how its open d shell is filled, which spin–orbit coupling, left out here, can change. In our tests on four salts of Fe with nearly degenerate d orbitals, the splittings were mostly 1.6 to 3 times too large.", "Where the asymmetry is near 1, the signs and Vzz's axis say little.", "The remaining notes are on the crystal's structure and ground state.", "With spin–orbit coupling a gap in r²SCAN+U is usually too narrow, so it needn't be nearer the real one than the gap without.", "The magnetic orders were compared without spin–orbit coupling, which is strong on Os, and can change which is lowest.", "r²SCAN+U can choose the wrong magnetic order, or give one to a crystal that really has none."], "caution": "The crystal's structure or ground state is in some doubt; see the notes after the results.", "values": {"sites": {"Os": {"isomer_shift_mm_per_s": -0.16, "quadrupole_coupling_mm_per_s": 1.13, "Vzz_1e21_V_per_m2": 1.59, "asymmetry": 0.82, "Vzz_axis": "at 74° to its shortest bond (to O)", "contact_hyperfine_field_T": null}}}, "structure": {"cell": {"a": 5.372, "b": 5.528, "c": 9.359, "beta": 125.01}, "sites": [["Ca", "4e", 0.2366, 0.0534, 0.7493], ["Fe", "2a", 0, 0, 0], ["Os", "2d", 0.5, 0, 0.5], ["O", "4e", 0.16, 0.2005, 0.4539], ["O", "4e", 0.2557, 0.7085, 0.4522], ["O", "4e", 0.3439, 0.0265, 0.2536]], "relaxed_in": "r²SCAN+U (U = 2.5 eV on Fe)", "starting_structure": "a calculated one from the Materials Project"}, "ground_state": {"method": "r²SCAN+U", "program": "dft", "energy_above_hull_meV_per_atom": 0, "magnetic_order": "ferrimagnetic"}, "notes_on_the_results": {"notes": ["At Os the calculation gives a contact hyperfine field of +131.3 T, counted as positive along the crystal's net spin moment.", "By Löwdin's projections in the DFT code, Os's d orbitals hold 5.72 electrons, and dxy + dx²−y² − (dxz + dyz)/2 − dz² is +0.01, with z along the axis of Vzz. These counts move charge from anions to cations, so they compare only between sites with like neighbours, and to about 0.03 electron. A positive imbalance makes Vzz more positive, but uneven p orbitals, which aren't counted, often outweigh it.", "The remaining notes are on the crystal's structure and ground state.", "The crystal has moments on Os, which has no U, and in our tests on such compounds the gap in r²SCAN+U was typically a third of HSE06's."]}, "run_times": {"this_property": ["r²SCAN single point with electric field gradients (20 atoms, 200 k-points, spin-polarised): 3.2 min on 4 vCPUs (Intel Xeon).", "r²SCAN single point (20 atoms, 36 k-points, spin-polarised): 25 s on 4 vCPUs (AMD EPYC).", "r²SCAN single point (20 atoms, 200 k-points, spin-polarised): 16 s on 16 vCPUs (AMD EPYC).", "r²SCAN single point (20 atoms, 200 k-points, spin-polarised): 53 s on 16 vCPUs (AMD EPYC).", "Together these used 33 vCPU-minutes."]}}